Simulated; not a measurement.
{"formula": "Ag3SnP7", "space_group": "P2_1/m", "property": "dielectric response", "method": {"name": "r²SCAN perturbation theory, at 0 K", "program": "dft", "known_error": "In our tests against measurements, in r²SCAN, electronic permittivities over 5, in transition metals' compounds, were typically 16% too high (12 crystals), and static ones under 20 in those compounds were 13% off (10, mostly measured at room temperature)."}, "notes": ["In our tests on crystals that have gaps under 1.5 eV and no Pb or Bi, the electronic permittivity was up to 40% off.", "The indices and the reflectance, at normal incidence, hold well below the gap and above the vibrations, and the polarisability is by Clausius and Mossotti's relation. A single permittivity is a mean over directions, and the single index and the reflectance follow from the mean electronic permittivity. The principal indices are listed lowest first, and the birefringence is their spread.", "Tensors have x along a and y in the plane of a and b, and a Born tensor is that of the atom at its site's listed position, with a row for each direction of the field. An element's sites are numbered in the structure's order.", "The listed frequencies are harmonic, at Γ and transverse, with each degenerate set given once. Stability away from Γ wasn't calculated.", "The values leave out spin–orbit coupling."], "caution": "Some of these results are doubtful; see the notes after them.", "structure": {"cell": {"a": 6.387, "b": 11.139, "c": 6.539, "beta": 108.28}, "sites": [["Ag", "2e", 0.0745, 0.25, 0.3252], ["Ag", "4f", 0.3084, 0.6033, 0.684], ["Sn", "2e", 0.6922, 0.25, 0.9569], ["P", "2e", 0.2695, 0.25, 0.7257], ["P", "4f", 0.1664, 0.081, 0.8412], ["P", "4f", 0.1958, 0.5901, 0.2833], ["P", "4f", 0.2788, 0.0888, 0.195]], "relaxed_in": "r²SCAN", "starting_structure": "a measured one from the Crystallography Open Database"}, "values": {"static_permittivity": 15.4, "electronic_permittivity": 14.3, "ionic_permittivity": 1.09, "refractive_index": 3.78, "principal_refractive_indices": [3.595, 3.789, 3.951], "birefringence": 0.356, "reflectance_below_the_gap": 0.338, "electronic_polarisability_Å3_per_formula_unit": 43.0, "static_permittivity_tensor": [[15.7, 0, 0.1], [0, 16.5, 0], [0.1, 0, 13.9]], "electronic_permittivity_tensor": [[14.4, 0, 0], [0, 15.6, 0], [0, 0, 12.9]], "born_charges_e": [{"site": "Ag1", "mean": 0.42, "tensor": [[0.48, 0, -0.06], [0, 0.33, 0], [0.07, 0, 0.44]]}, {"site": "Ag2", "mean": 0.52, "tensor": [[0.54, 0, 0.1], [0.04, 0.59, -0.01], [-0.08, 0.04, 0.44]]}, {"site": "Sn", "mean": 2.08, "tensor": [[2.79, 0, 0.36], [0, 1.72, 0], [0.06, 0, 1.73]]}, {"site": "P1", "mean": -0.09, "tensor": [[-0.71, 0, -0.76], [0, 0.51, 0], [-0.58, 0, -0.08]]}, {"site": "P2", "mean": -0.45, "tensor": [[-0.26, 0.28, 0.25], [-0.1, -0.93, 0.14], [0.21, 0.07, -0.15]]}, {"site": "P3", "mean": -0.31, "tensor": [[-0.58, -0.33, -0.16], [-0.21, -0.03, 0.28], [0.1, 0.2, -0.31]]}, {"site": "P4", "mean": -0.98, "tensor": [[-0.98, -0.11, 0.04], [0.01, -0.92, 0.11], [-0.01, -0.03, -1.03]]}], "infrared_active_frequencies_cm-1": [64, 70, 76, 87, 88, 92, 102, 108, 133, 135, 157, 159, 169, 197, 224, 225, 292, 300, 309, 310, 330, 344, 402, 411, 437, 440, 446, 453, 460, 465], "permittivity_that_each_adds": [0.03, 0.0, 0.03, 0.07, 0.01, 0.13, 0.01, 0.06, 0.14, 0.07, 0.06, 0.0, 0.21, 0.05, 0.03, 0.08, 0.01, 0.0, 0.0, 0.04, 0.0, 0.01, 0.01, 0.0, 0.01, 0.0, 0.01, 0.0, 0.01, 0.01], "other_optical_frequencies_cm-1": [55, 59, 64, 74, 76, 80, 87, 94, 100, 104, 112, 142, 143, 144, 168, 200, 206, 216, 226, 270, 272, 279, 313, 323, 334, 385, 402, 442, 444, 454, 457, 465, 467], "highest_polar_longitudinal_frequency_cm-1": 466}, "ground_state": {"method": "r²SCAN", "program": "dft", "energy_above_hull_meV_per_atom": 0, "magnetic_order": "none"}, "notes_on_the_results": {"notes": ["The k-mesh may be coarse for the vibrations. It wasn't refined further, since a small error in their forces would change the static permittivity by under 4%.", "The least direct gap is only 0.83 eV in r²SCAN, whose gaps are usually too narrow, so the electronic permittivity and the figures that grow with it may be too large. In our tests r²SCAN's ε∞ was 7% above measurement in GaAs, but 29% in Cu₂O, whose band edge has d states.", "Of the 1.09 that the ions add to the mean permittivity, 0.21 comes from the vibration at 169 cm⁻¹ (kinetic energy 53% P, 27% Ag and 19% Sn), 0.14 from that at 133 cm⁻¹ (66% P, 21% Sn and 13% Ag) and 0.13 from that at 92 cm⁻¹ (70% Ag, 19% P and 11% Sn). The polar vibrations' mean frequency, weighted by what each adds and taken over inverse squares, is 129 cm⁻¹. That leaves out those under 76 cm⁻¹, which together add only 0.03.", "The lowest optical vibration's kinetic energy is 71% Ag and 19% Sn, and the highest one's 100% P.", "The structure's symmetry forbids piezoelectricity.", "The remaining notes are on the crystal's structure and ground state.", "At its size, the gap in r²SCAN is typically 20 to 40% too narrow, by our tests, and can be under half the real one."]}, "run_times": {"this_property": ["r²SCAN DFPT Γ-point phonons, permittivity and Born charges with their ground state (22 atoms, 48 k-points, 144-point k-mesh for the density and further k-points of its own for the field's response): 4.0 min on 16 vCPUs (AMD EPYC)."]}}